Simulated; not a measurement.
{"formula": "Zr13S24", "space_group": "P-1", "property": "surface energy and work function", "of": {"face": "(1 1 3)", "terminations": ["Zr7S12, with Zr6S12 at 1.84 Å beneath it as cut", "Zr6S12, with Zr7S12 at 1.84 Å beneath it as cut"]}, "method": {"name": "r²SCAN on a slab", "program": "dft", "known_error": "In our r²SCAN tests, work functions were 0.2 eV too low on average and up to 0.7 (37 faces of 16 crystals), and five elements' mean surface energies within 21% of measurement; compounds' are untested."}, "notes": ["The surface stress is rough: in our test on one face of a metal, it went from 0.8 to 1.9 N/m with the mesh and the thickness.", "The cut breaks 11.2 Zr–S (2.54 to 2.66 Å) bonds per nm², for the two new faces together.", "The slab's two sides differ, so its energy and stress are their means, and any pair of numbers is in the order of the terminations.", "The slab is bare and stoichiometric. A learned potential (PET-OMat) chose its cut and starting positions, from which r²SCAN relaxed it, with its middle held. A reconstruction may have been missed, and no other thickness was tried."], "caution": "Some of these results are doubtful; see the notes after them.", "structure": {"cell": {"a": 9.53, "b": 9.534, "c": 11.012, "alpha": 67.29, "beta": 67.23, "gamma": 83.78}, "sites": [["Zr", "1a", 0, 0, 0], ["Zr", "1c", 0, 0.5, 0], ["Zr", "1d", 0.5, 0, 0], ["Zr", "2i", 0.0055, 0.5044, 0.6602], ["Zr", "2i", 0.249, 0.2577, 0.1667], ["Zr", "2i", 0.2505, 0.2561, 0.4959], ["Zr", "2i", 0.2598, 0.2594, 0.8271], ["Zr", "2i", 0.4916, 0.0012, 0.3346], ["S", "2i", 0.0386, 0.7077, 0.0849], ["S", "2i", 0.0368, 0.7044, 0.4175], ["S", "2i", 0.0362, 0.7026, 0.7546], ["S", "2i", 0.2089, 0.0445, 0.0815], ["S", "2i", 0.2109, 0.0447, 0.7499], ["S", "2i", 0.211, 0.0501, 0.4128], ["S", "2i", 0.2853, 0.4574, 0.2527], ["S", "2i", 0.288, 0.4582, 0.9194], ["S", "2i", 0.2906, 0.4583, 0.5818], ["S", "2i", 0.4586, 0.7967, 0.2481], ["S", "2i", 0.4664, 0.7987, 0.5779], ["S", "2i", 0.4653, 0.7986, 0.913]], "relaxed_in": "r²SCAN", "starting_structure": "a guess, made by putting other elements into another crystal's structure, and relaxing or resizing it with learned potentials", "slab": {"atoms": 111, "thickness_A": 11.0, "surface_cell": {"a": 12.73, "b": 19.27, "gamma": 70.8}}}, "values": {"mean_surface_energy_J_per_m2": 0.9, "work_function_eV": [4.59, 4.51], "mean_tensile_surface_stress_averaged_over_directions_N_per_m": -0.1, "outer_atoms_move_out_from_slab_middle_A": [{"Zr": {"least": -0.42, "greatest": -0.19}, "S": {"least": 0.06, "greatest": 1.24}}, {"Zr": {"least": -0.4, "greatest": -0.24}, "S": {"least": 0.03, "greatest": 0.25}}]}, "ground_state": {"method": "r²SCAN", "program": "dft", "energy_above_hull_meV_per_atom": 16, "magnetic_order": "none"}, "notes_on_the_results": {"notes": ["Relaxing moves S atoms by up to 2.2 Å, so the values are of a face that has rearranged, and may no longer end as it was cut.", "Another cut of this face, which the learned potential puts about as low or lower, wasn't calculated to the end or failed a check.", "The remaining notes are on the crystal's structure and ground state.", "The ground state's Fermi level lies about 0.6 eV above a gap of about 1.1 eV, with 4 electrons between them for every 37 atoms."]}, "run_times": {"this_property": ["The learned potential PET-OMat, first guess at the structure, which DFT may not use (37 atoms): 14 s on 4 vCPUs (Intel Xeon).", "The learned potential PET-OMat, screening and relaxations of candidate slabs, 4 runs: from 77 s (at most 112 atoms, 1 face) to 3.1 min (at most 112 atoms, 13 faces) on 16 vCPUs (Intel Xeon), summing to 7.5 min.", "r²SCAN relaxation in a fixed cell, 4 runs (cell with vacuum): from 3.2 min (74 atoms, 16 k-points, 6 steps) to 6.4 min (111 atoms, 6 k-points, 7 steps) on 16 vCPUs (Intel Xeon), summing to 19 min.", "r²SCAN single point, 7 runs: from 74 s (37 atoms, 252 k-points) to 5.2 min (111 atoms, 15 k-points, cell with vacuum) on 16 vCPUs (Intel Xeon), summing to 19 min.", "Together these used 12 vCPU-hours.", "These runs were for 4 cuts of its faces together."]}}